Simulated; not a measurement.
{"title": "Selective deposition: H₂ [hydrogen] on what Mo(C₆H₆)₂ [bis(benzene)molybdenum] leaves on β-Si₃N₄(0001) with 6.0 OH and 6.0 NH per nm²", "notation": "A star marks what is bound to the surface. ·H marks a molecule or ligand that has taken up a hydrogen. C₆H₆ is benzene. ·H₂ marks one that has taken up two. Where an atom is called the face's, it may be the fragment's.", "series": [{"series": "Selective deposition: H₂ [hydrogen] on what Mo(C₆H₆)₂ [bis(benzene)molybdenum] leaves on each surface", "what_changes": "the surface"}, {"series": "Selective deposition: H₂ [hydrogen] on what each precursor leaves on β-Si₃N₄(0001) with 6.0 OH and 6.0 NH per nm²", "what_changes": "the precursor"}, {"series": "Selective deposition: each co-reactant on what Mo(C₆H₆)₂ [bis(benzene)molybdenum] leaves on β-Si₃N₄(0001) with 6.0 OH and 6.0 NH per nm²", "what_changes": "the co-reactant"}], "method": {"slab": "The slab was cut from the bulk crystal, with five atomic planes. Its lowest layers are held at the bulk's places, and their cut bonds are capped with H. Its top was annealed with the learned potential PET-MAD-S 1.6, and r²SCAN+rVV10 then chose among several forms. It carries the product of the fastest first reaction that was found, O–H* + Mo(C₆H₆)₂ → O–Mo(C₆H₆)(C₆H₆·H)*. For this record DFT relaxed all but the 60 held atoms of the slab's 175 (MoSi₄₅C₁₂H₄₈N₆₀O₉), in a periodic cell of 13.16 by 13.16 Å at 120° (1.50 nm²) that is 30 Å high.", "dft": "Plane-wave PAW DFT, with a cutoff of 540 eV (around which the plane waves fade out), the Γ point alone, Gaussian smearing of 0.01 eV and a dipole correction. Each gas is one molecule in a box, at the same cutoff. Structures were converged on r²SCAN+rVV10's own forces, to 0.03 eV/Å unless a doubt says otherwise, by our optimiser, in which a learned potential only chooses the next point. Each energy is then a single point with a search for lower electronic states, magnetic ones included. The values in HSE06-D3(BJ), optB88-vdW, rev-vdW-DF2 and ωB97M-V are such single points on r²SCAN+rVV10's structures, and not those methods' own minima or saddles. ωB97M-V was run only where r²SCAN+rVV10 gives the slab a gap of over 1.2 eV in all the states concerned.", "search_for_poses": "The bound state is the lowest unreacted one that the searches for reactions met, so only places near the reacting sites were tried.", "search_for_reactions": "The sorts of reaction were chosen by rule, from the molecule's groups and the face's sites. Each was searched with the potential PET-MAD (PET-MAD-S 1.6, learned from r²SCAN without spin), with D3(BJ) added, from many docked starts at a few sites of each kind, by climbing from half-made bonds and by driving them. A second search with a learned potential proposed further paths. DFT followed the likeliest paths of the likeliest sorts, going by their tops and by how firmly their products are held. A product is its own path's, and a lower one may lie at another site. A saddle has a negative curvature in DFT, and was followed down on both sides. No barrier was searched for between the gas, the bound state and a path's own start. A lower path, or another reaction altogether, may exist.", "warnings": "The optimiser's points go through the program's interface for dynamics, which can warn of a trajectory's energy whenever the search jumps to an unrelated structure. A real change of electronic state at a given structure shows against its single point, and is then listed as a doubt.", "states": "All of these are r²SCAN+rVV10's, unless a key names another method. An atom's number is its place in the cell, and a bonded neighbour is any atom within about 1.3 times the sum of the covalent radii, which at a saddle can be a mere contact. Energies count from the surface before the step, with any arriving gas far away. An imaginary wavenumber is from DFT's curvature along a direction that the optimiser's model gave, so its size is a lower limit. A slab's gap and edges are those of the whole thin slab at its k-points, surface states and underside included, so they aren't the material's own. Where a molecule has no bound empty level, its LUMO is a state of its box. The dipole is the whole cell's, and is positive where its positive end is on top. Lists of vibrations hold the other atoms still, and so can give a smaller imaginary one. Positions are those of the molecule and the atoms that hold it, with the vacuum along +z."}, "known_errors": ["This method's transition states missed our check against measurements: r²SCAN+rVV10 put 18 of 19, mostly of small molecules on silicon and metals, lower against the gas than experiments do, and was off by 0.38 eV on average (76% of their mean size, or 3.7 decades in a rate at 250 °C), and rev-vdW-DF2 by 0.30 eV (59%). A second check judged r²SCAN+rVV10's mean errors by pass marks that we fixed beforehand. Its measurements are mostly of small molecules, and its desorptions mostly of weakly bound ones, near 200 K. The 55 free-energy barriers to desorption from metals were 22% off, mostly too high, which passes, but is no better than guessing one value for all (rev-vdW-DF2 was 30% off, mostly too low, and misses). Without Au and Ag r²SCAN+rVV10's error is 32%, which would miss. The 31 on bare oxides and graphite were 18% off, which passes (rev-vdW-DF2 was 29% off, and misses). The 20 prefactors of desorption were 1.5 decades off, mostly too high, which only just passes, but is no better than guessing one value for all. The 16 free-energy barriers to a first reaction on metals were 26% off, mostly too low, which misses (rev-vdW-DF2 was 26% off, mostly too low, and misses). The 14 free-energy barriers to a layer's decomposition on metals were 51% off, mostly too high, which misses, and is no better than guessing one value for all (rev-vdW-DF2 was 50% off, and misses). The worst was four times too high, in a perfect layer that left its fragments no free site, and 3 more layers gave no value. The 10 chances that a precursor reacts at a collision were 4.2 decades off, too high in 8, which misses, and is no better than guessing one value for all (rev-vdW-DF2 was 4.0 decades off, too high in 8, and misses). About half of those references are our estimates from the dose that saturates a face, whereas the calculation is for its best site. The 12 chances that H₂ or CH₄ reacts at a collision with a metal were 1.6 decades off, too high in 12, which passes (rev-vdW-DF2 was 1.0 decades off, too high in 10, and passes). The 43 full layers' densities were 27% off, which misses. On metals the outcome was right for 42 of 43 molecules that react on heating, and 18 of 27 that leave whole, which misses. Another 5 of its slowest cases hadn't ended. No rate was checked for a precursor of Mo, Ru or Hf, on a native oxide, or for any precursor on a layer.", "In r²SCAN+rVV10, 39 bound states moved by 0.02 eV on average (1% of the binding), and by 0.2 eV at most. The tops of 34 fastest reactions moved by 0.11 eV (11% of the barrier): four were lower by 0.1 to 0.5 eV, and three were higher, the worst by 0.8 and 1.2 eV. Once a slower reaction's top fell by 0.5 eV, which made it the fastest. Both searches share their potentials and their rules for sites, so they can miss the same path.", "Outside the rates, energies are electronic ones, extrapolated to no smearing, with no zero-point, thermal or entropy terms and no spin–orbit coupling. They hold for this slab and coverage, and the slab's size wasn't varied for this case.", "The face is one ideal slab, without steps, defects or impurities other than any that its description names, and it carries one such molecule in each cell.", "These are calculated steps on ideal slabs, and no forecast of whether or where a film grows, even where the methods agree. A rule that we built on such steps called 22 of 50 published cases of selective deposition rightly (44%), where always saying “no selectivity” gets 25.", "The hydroxylated Si₃N₄ slab isn't in its lowest form. The values here count from the slab as it was prepared, unless they say otherwise."], "binding": {"value": {"quantity": "adsorption energy, which is negative where it binds. With its sign turned it's the barrier to desorption, if none lies in the way of adsorption", "eV": {"r²SCAN+rVV10": -0.08, "HSE06-D3(BJ)": -0.1, "optB88-vdW": -0.11, "rev-vdW-DF2": -0.08}, "agreement": "The slab's 4 methods with dispersion agree on the sign, and span 0.03 eV, about a value near zero."}, "held_by": "no bond or hydrogen bond, going by distances", "shortest_distances_Å": {"its H to the face's H": 2.45}, "states": {"the surface alone": {"bonded_neighbours_Å": {"H137": "O134 0.97", "O139": "H142 0.97, Si88 1.63"}, "bader_charges_e": {"H137": 0.61, "O139": -1.47}, "gap_eV": {"r²SCAN+rVV10": 2.33, "HSE06-D3(BJ)": 3.18}, "band_edges_from_the_vacuum_eV": {"r²SCAN+rVV10": {"highest_filled": -4.07, "lowest_empty": -1.74}, "HSE06-D3(BJ)": {"highest_filled": -4.57, "lowest_empty": -1.38}}, "dipole_e_Å": -0.08}, "the free molecule": {"bonded_neighbours_Å": {"H176": "H177 0.74", "H177": "H176 0.74"}, "bader_charges_e": {"H176": 0.0, "H177": 0.0}, "homo_lumo_gap_eV": {"r²SCAN+rVV10": 10.91, "HSE06-D3(BJ)": 11.49}}, "the bound molecule": {"bonded_neighbours_Å": {"H137": "O134 0.97", "O139": "H142 0.97, Si88 1.63", "H176": "H177 0.74", "H177": "H176 0.74"}, "bader_charges_e": {"H137": 0.61, "O139": -1.47, "H176": 0.02, "H177": -0.01, "sum over the atoms from the gas": 0.0}, "gap_eV": {"r²SCAN+rVV10": 2.33, "HSE06-D3(BJ)": 3.18}, "dipole_e_Å": -0.08}}, "vibrations": {"method": "r²SCAN+rVV10, harmonic, with imaginary wavenumbers written as negative", "moving_atoms": "H2", "zero_point_energy_less_the_reactants_eV": 0.06, "wavenumbers_per_cm": [4380, 338, 235, 177, 105, 95]}, "positions_Å": "Si88 3.89 4.01 13.01; O134 2.03 8.98 14.33; H137 1.84 8.03 14.25; O139 4.37 4.87 14.32; H142 5.27 5.20 14.21; H176 2.78 6.31 16.18; H177 2.56 7.00 16.35"}, "reactions": [{"sort": "displacement of the fragment's C₆H₆", "equation": "Mo(C₆H₆)(C₆H₆·H)* + H₂ → Mo(C₆H₆·H)(H₂)* + C₆H₆, with the co-reactant's H–H bond parted", "reacting_bonds": {"where_the_path's_search_began": "at the grafted Mo", "bonds_to_form": ["Mo151–H177"], "bonds_to_break": ["Mo151–C164", "Mo151–C165", "Mo151–C166", "Mo151–C167", "Mo151–C168", "Mo151–C169"], "pairs_that_the_search_drew_together": ["Mo151–H176"], "bonds_free_to_break_or_stay": ["H176–H177"]}, "outcome": "Two saddles were found on the path.", "doubts": ["Some of these results are doubtful; see the notes after them."], "values": [{"quantity": "barrier, from the bound molecule to the highest saddle", "eV": {"r²SCAN+rVV10": 0.91, "HSE06-D3(BJ)": 0.83, "optB88-vdW": 0.91, "rev-vdW-DF2": 1.02}, "agreement": "The slab's 4 methods with dispersion span 0.19 eV, or 21% of r²SCAN+rVV10's value."}, {"quantity": "energy of the highest saddle, from the reactants apart", "eV": {"r²SCAN+rVV10": 0.83, "HSE06-D3(BJ)": 0.74, "optB88-vdW": 0.8, "rev-vdW-DF2": 0.93}, "agreement": "The slab's 4 methods with dispersion agree on the sign, and span 0.19 eV, or 23% of r²SCAN+rVV10's value."}, {"quantity": "reaction energy with all the products on the surface, from the reactants apart", "eV": {"r²SCAN+rVV10": 0.03, "HSE06-D3(BJ)": -0.1, "optB88-vdW": -0.1, "rev-vdW-DF2": 0.0}, "agreement": "The slab's 4 methods with dispersion lie on both sides of zero, and span 0.13 eV."}, {"quantity": "reaction energy with the by-product in the gas, from the reactants apart"}, {"quantity": "desorption energy of the by-product, which includes the surface's relaxation afterwards, with no barrier searched for"}], "states": [{"state": "the path's start", "is": "a minimum", "energy_eV": -0.08, "lengths_Å": {"Mo151–H177": 5.03, "Mo151–C164": 2.3, "Mo151–C165": 2.24, "Mo151–C166": 2.31, "Mo151–C167": 2.24, "Mo151–C168": 2.28, "Mo151–C169": 2.33, "Mo151–H176": 5.5, "H176–H177": 0.74}, "bonded_neighbours_Å": {"Mo151": "11 C at 2.24 to 2.49, O141 2.24", "C164": "H170 1.08, C169 1.41, C165 1.42, Mo151 2.30", "C165": "H171 1.08, C166 1.42, C164 1.42, Mo151 2.24", "C166": "H172 1.08, C167 1.42, C165 1.42, Mo151 2.31", "C167": "H173 1.08, C166 1.42, C168 1.42, Mo151 2.24", "C168": "H174 1.08, C169 1.41, C167 1.42, Mo151 2.28", "C169": "H175 1.07, C164 1.41, C168 1.41, Mo151 2.33", "H176": "H177 0.74", "H177": "H176 0.74"}, "bader_charges_e": {"Mo151": 1.41, "C164": -0.12, "C165": -0.12, "C166": -0.1, "C167": -0.12, "C168": -0.12, "C169": -0.09, "H176": 0.02, "H177": -0.01, "sum over the atoms from the gas": 0.0}, "gap_eV": {"r²SCAN+rVV10": 2.33, "HSE06-D3(BJ)": 3.18}, "dipole_e_Å": -0.08}, {"state": "saddle 1", "is": "a saddle", "energy_eV": 0.82, "lengths_Å": {"Mo151–H177": 2.95, "Mo151–C164": 3.54, "Mo151–C165": 3.14, "Mo151–C166": 2.48, "Mo151–C167": 2.35, "Mo151–C168": 2.81, "Mo151–C169": 3.35, "Mo151–H176": 3.25, "H176–H177": 0.75}, "angles_deg": {"C164–Mo151–H177": 62, "C165–Mo151–H177": 58, "C166–Mo151–H177": 79, "C167–Mo151–H177": 109, "C168–Mo151–H177": 105, "C169–Mo151–H177": 81, "H176–H177–Mo151": 107}, "imaginary_wavenumber_per_cm": 70, "bonded_neighbours_Å": {"Mo151": "O141 2.01, C156 2.18, C154 2.18, C157 2.25, C153 2.27, C152 2.35, C167 2.35, C166 2.48", "C164": "H170 1.08, C165 1.37, C169 1.41", "C165": "H171 1.08, C164 1.37, C166 1.41", "C166": "H172 1.08, C165 1.41, C167 1.42, Mo151 2.48", "C167": "H173 1.08, C168 1.42, C166 1.42, Mo151 2.35", "C168": "H174 1.08, C169 1.38, C167 1.42", "C169": "H175 1.08, C168 1.38, C164 1.41", "H176": "H177 0.75", "H177": "H176 0.75"}, "bader_charges_e": {"C164": -0.01, "C165": -0.02, "C166": -0.12, "C167": -0.12, "C168": -0.06, "C169": -0.03, "H176": 0.0, "H177": -0.01}, "gap_eV": {"r²SCAN+rVV10": 1.2, "HSE06-D3(BJ)": 2.23}, "dipole_e_Å": -0.37}, {"state": "intermediate 1", "is": "a minimum", "energy_eV": 0.29, "lengths_Å": {"Mo151–H177": 1.76, "Mo151–C164": 3.92, "Mo151–C165": 3.42, "Mo151–C166": 2.6, "Mo151–C167": 2.41, "Mo151–C168": 3.01, "Mo151–H176": 1.79, "H176–H177": 0.91}}, {"state": "saddle 2", "is": "a saddle", "energy_eV": 0.83, "lengths_Å": {"Mo151–H177": 1.84, "Mo151–C164": 4.61, "Mo151–C165": 4.57, "Mo151–C166": 4.1, "Mo151–C167": 3.61, "Mo151–C168": 3.66, "Mo151–C169": 4.18, "Mo151–H176": 1.89, "H176–H177": 0.89}, "angles_deg": {"C164–Mo151–H177": 56, "C165–Mo151–H177": 56, "C166–Mo151–H177": 70, "C167–Mo151–H177": 87, "C168–Mo151–H177": 87, "C169–Mo151–H177": 71, "H176–H177–Mo151": 79}, "imaginary_wavenumber_per_cm": 91, "bonded_neighbours_Å": {"Mo151": "H177 1.84, H176 1.89, O141 1.93, C156 2.15, C154 2.20, C153 2.21, C157 2.22, C152 2.30", "C164": "H170 1.08, C169 1.39, C165 1.39", "C165": "H171 1.08, C166 1.39, C164 1.39", "C166": "H172 1.08, C165 1.39, C167 1.39", "C167": "H173 1.08, C166 1.39, C168 1.39", "C168": "H174 1.08, C169 1.39, C167 1.39", "C169": "H175 1.08, C164 1.39, C168 1.39", "H176": "H177 0.89, Mo151 1.89", "H177": "H176 0.89, Mo151 1.84"}, "bader_charges_e": {"Mo151": 1.47, "C164": -0.01, "C165": -0.01, "C166": -0.02, "C167": -0.03, "C168": -0.03, "C169": -0.02, "H176": -0.09, "H177": -0.05}, "gap_eV": {"r²SCAN+rVV10": 1.24, "HSE06-D3(BJ)": 2.3}, "dipole_e_Å": -0.62}, {"state": "the path's end", "is": "a minimum", "energy_eV": 0.03, "lengths_Å": {"Mo151–H177": 1.67, "Mo151–C164": 4.91, "Mo151–C165": 5.16, "Mo151–C166": 5.12, "Mo151–C167": 4.83, "Mo151–C168": 4.55, "Mo151–C169": 4.6, "Mo151–H176": 1.68, "H176–H177": 2.17}, "bonded_neighbours_Å": {"Mo151": "H177 1.67, H176 1.68, O141 1.88, C154 2.19, C153 2.22, C156 2.26, C157 2.34, C152 2.35", "C164": "H170 1.08, C169 1.39, C165 1.39", "C165": "H171 1.08, C164 1.39, C166 1.39", "C166": "H172 1.08, C167 1.39, C165 1.39", "C167": "H173 1.08, C168 1.39, C166 1.39", "C168": "H174 1.08, C169 1.39, C167 1.39", "C169": "H175 1.09, C164 1.39, C168 1.39", "H176": "Mo151 1.68", "H177": "Mo151 1.67"}, "bader_charges_e": {"Mo151": 1.56, "C164": -0.01, "C165": -0.02, "C166": -0.02, "C167": -0.02, "C168": -0.01, "C169": -0.01, "H176": -0.28, "H177": -0.26}, "gap_eV": {"r²SCAN+rVV10": 2.41, "HSE06-D3(BJ)": 3.42}, "dipole_e_Å": -0.65}, {"state": "the surface after the step", "is": "a minimum", "lengths_Å": {"Mo151–H177": 1.67, "Mo151–H176": 1.68, "H176–H177": 2.17}, "bonded_neighbours_Å": {"Mo151": "H177 1.67, H176 1.68, O141 1.88, C154 2.19, C153 2.22, C156 2.26, C157 2.35, C152 2.35", "H176": "Mo151 1.68", "H177": "Mo151 1.67"}, "bader_charges_e": {"Mo151": 1.57, "H176": -0.29, "H177": -0.25}, "gap_eV": {"r²SCAN+rVV10": 2.42, "HSE06-D3(BJ)": 3.43}, "band_edges_from_the_vacuum_eV": {"r²SCAN+rVV10": {"highest_filled": -5.23, "lowest_empty": -2.81}, "HSE06-D3(BJ)": {"highest_filled": -5.75, "lowest_empty": -2.32}}, "dipole_e_Å": -0.72}, {"state": "the leaving gas", "is": "a molecule of C₆H₆", "bonded_neighbours_Å": {"C164": "H170 1.08, C165 1.39, C169 1.39", "C165": "H171 1.08, C164 1.39, C166 1.39", "C166": "H172 1.08, C167 1.39, C165 1.39", "C167": "H173 1.08, C166 1.39, C168 1.39", "C168": "H174 1.08, C167 1.39, C169 1.39", "C169": "H175 1.08, C164 1.39, C168 1.39"}, "bader_charges_e": {"C164": -0.01, "C165": -0.01, "C166": -0.01, "C167": -0.01, "C168": -0.01, "C169": -0.01}, "homo_lumo_gap_eV": {"r²SCAN+rVV10": 5.53, "HSE06-D3(BJ)": 6.27}}], "vibrations_at_its_top": {"method": "r²SCAN+rVV10, harmonic, with imaginary wavenumbers written as negative", "moving_atoms": "C8H12Mo", "zero_point_energy_less_the_reactants_eV": 0.08, "wavenumbers_per_cm": [3188, 3184, 3174, 3165, 3161, 3154, 3149, 3065, 3064, 2933, 2512, 1627, 1625, 1608, 1508, 1504, 1475, 1375, 1367, 1317, 1248, 1202, 1197, 1190, 1168, 1138, 1061, 1058, 1029, 1025, 1021, 1013, 995, 988, 978, 922, 879, 873, 868, 814, 800, 784, 728, 725, 694, 621, 618, 551, 481, 424, 411, 403, 303, 262, 224, 159, 107, 79, 69, 63, 47, 35, -45]}, "positions_Å": {"saddle 2": "Mo151 -1.91 8.91 16.22; C164 -1.03 4.49 17.19; C165 -0.75 5.07 18.42; C166 -1.68 5.91 19.01; C167 -2.89 6.18 18.38; C168 -3.17 5.60 17.14; C169 -2.24 4.75 16.56; H170 -0.30 3.84 16.72; H171 0.19 4.86 18.91; H172 -1.46 6.36 19.98; H173 -3.61 6.83 18.85; H174 -4.11 5.80 16.64; H175 -2.47 4.28 15.61; H176 -0.74 7.43 16.25; H177 -0.23 8.15 16.19", "the surface after the step": "Mo151 -1.86 9.09 16.11; H176 -1.31 7.60 16.66; H177 -0.21 9.32 15.92"}, "notes_on_the_results": {"doubts": ["At saddle 2 none of the step's own bonds is clearly forming or breaking: each is either well beyond a bond's length or little changed by the unstable mode, in which H176 moves most. So it's either a very loose saddle or that of another motion on the way, such as a group's turning. Values that rest on it are this path's, and a better path may lie lower.", "The single point of saddle 1 has a force of 0.36 eV/Å, where the run that made its structure had 0.01.", "The single point of saddle 2, whose energy is the one used, lies 0.06 eV below the run that made its structure, so the two are probably in different electronic states."]}}, {"sort": "transfer of its hydrogen to the fragment's C₆H₆·H", "equation": "Mo(C₆H₆)(C₆H₆·H)* + H₂ → MoH(C₆H₆)* + C₆H₆·H₂", "reacting_bonds": {"where_the_path's_search_began": "with its hydrogen going to a CH bonded to two C and one Mo", "bonds_to_form": ["H177–C154", "Mo151–H176"], "bonds_to_break": ["H176–H177"], "bonds_free_to_break_or_stay": ["Mo151–C154"]}, "outcome": "Two saddles were found on the path.", "doubts": ["Some of these results are doubtful; see the notes after them."], "values": [{"quantity": "barrier, from the bound molecule to the highest saddle", "eV": {"HSE06-D3(BJ)": 0.93, "optB88-vdW": 1.01}}, {"quantity": "energy of the highest saddle, from the reactants apart", "eV": {"optB88-vdW": 0.9, "ωB97M-V": 1.04}}, {"quantity": "reaction energy with all the products on the surface, from the reactants apart", "eV": {"r²SCAN+rVV10": 0.34, "HSE06-D3(BJ)": 0.36, "optB88-vdW": 0.35, "rev-vdW-DF2": 0.36, "ωB97M-V": 0.58}, "agreement": "The slab's 5 methods with dispersion agree on the sign, and span 0.24 eV, or 71% of r²SCAN+rVV10's value."}, {"quantity": "reaction energy with the by-product in the gas, from the reactants apart"}, {"quantity": "desorption energy of the by-product, which includes the surface's relaxation afterwards, with no barrier searched for"}], "notes": ["Where two minima follow each other on the path, the saddle between them wasn't located. They can differ in conformation or in bonding."], "states": [{"state": "saddle 2", "is": "a saddle", "lengths_Å": {"H177–C154": 1.56, "Mo151–H176": 1.75, "H176–H177": 1.1, "Mo151–C154": 2.27}, "angles_deg": {"H176–H177–C154": 135, "Mo151–C154–H177": 50, "H177–H176–Mo151": 71, "C154–Mo151–H176": 75}, "imaginary_wavenumber_per_cm": 993, "bonded_neighbours_Å": {"Mo151": "H177 1.74, H176 1.75, O141 2.19, 9 C at 2.22 to 2.38", "C154": "H160 1.08, C153 1.44, C155 1.51, Mo151 2.27", "H176": "Mo151 1.75", "H177": "Mo151 1.74"}, "bader_charges_e": {"Mo151": 1.55, "C154": -0.17, "H176": -0.19, "H177": 0.07}, "gap_eV": {"r²SCAN+rVV10": 2.92, "HSE06-D3(BJ)": 3.74}, "dipole_e_Å": -0.35, "other_bonds_since_the_reactants": "Mo151–C165 and Mo151–C166 parted"}, {"state": "the path's end", "is": "a minimum", "energy_eV": 0.34, "lengths_Å": {"H177–C154": 1.09, "Mo151–H176": 1.68, "H176–H177": 2.5, "Mo151–C154": 2.79}, "bonded_neighbours_Å": {"Mo151": "H176 1.68, O141 2.08, 8 C at 2.18 to 2.38", "C154": "H177 1.09, H160 1.09, C153 1.52, C155 1.54", "H176": "Mo151 1.68", "H177": "C154 1.09"}, "bader_charges_e": {"Mo151": 1.67, "C154": 0.04, "H176": -0.23, "H177": -0.01}, "gap_eV": {"r²SCAN+rVV10": 1.97, "HSE06-D3(BJ)": 2.88}, "dipole_e_Å": -0.42, "other_bonds_since_the_reactants": "Mo151–C165 and Mo151–C166 parted"}, {"state": "the surface after the step", "is": "a minimum", "lengths_Å": {"Mo151–H176": 1.71}, "bonded_neighbours_Å": {"Mo151": "H176 1.71, O141 1.87, C165 2.20, C169 2.20, C168 2.23, C166 2.23, C164 2.27, C167 2.32", "H176": "Mo151 1.71"}, "bader_charges_e": {"Mo151": 1.41, "H176": -0.33}, "gap_eV": {"r²SCAN+rVV10": 1.52, "HSE06-D3(BJ)": 2.49}, "band_edges_from_the_vacuum_eV": {"r²SCAN+rVV10": {"highest_filled": -4.48, "lowest_empty": -2.96}, "HSE06-D3(BJ)": {"highest_filled": -4.9, "lowest_empty": -2.4}}}], "notes_on_the_results": {"doubts": ["The path's start lies 0.45 eV above the reactants apart. No path up to it was converged, so a higher saddle may lie there."]}}, {"sort": "scission of its H–H bond across the fragment's bond to the face", "equation": "Mo(C₆H₆)(C₆H₆·H)* + H₂ → MoH(C₆H₆)(C₆H₆·H)* + H*, with that H on an atom that held the fragment, and then MoC₁₂H₁₄ leaves to the gas", "reacting_bonds": {"where_the_path's_search_began": "with its hydrogen going to an O atom bonded to one Mo and one Si", "bonds_to_form": ["H177–O141", "Mo151–H176"], "bonds_to_break": ["H176–H177"], "bonds_free_to_break_or_stay": ["Mo151–O141"]}, "outcome": "One saddle was found on the path. The by-product was then taken away and the rest relaxed by DFT, with no saddle for its leaving searched for.", "doubts": ["Some of these results are doubtful; see the notes after them."], "values": [{"quantity": "barrier, from the bound molecule to the highest saddle", "eV": {"r²SCAN+rVV10": 1.0, "HSE06-D3(BJ)": 0.98, "optB88-vdW": 0.94, "rev-vdW-DF2": 0.91}, "agreement": "The slab's 4 methods with dispersion span 0.09 eV, or 9% of r²SCAN+rVV10's value."}, {"quantity": "energy of the highest saddle, from the reactants apart", "eV": {"HSE06-D3(BJ)": 0.88, "optB88-vdW": 0.83, "rev-vdW-DF2": 0.83, "ωB97M-V": 0.98}}, {"quantity": "reaction energy with all the products on the surface, from the reactants apart", "eV": {"r²SCAN+rVV10": -0.42, "HSE06-D3(BJ)": -0.61, "optB88-vdW": -0.34, "rev-vdW-DF2": -0.44, "ωB97M-V": -0.43}, "agreement": "The slab's 5 methods with dispersion agree on the sign, and span 0.27 eV, or 64% of r²SCAN+rVV10's value."}, {"quantity": "reaction energy with the by-product in the gas, from the reactants apart"}, {"quantity": "desorption energy of the by-product, which includes the surface's relaxation afterwards, with no barrier searched for"}], "states": [{"state": "the saddle", "is": "a saddle", "lengths_Å": {"H177–O141": 2.01, "Mo151–H176": 2.48, "H176–H177": 0.76, "Mo151–O141": 2.87}, "angles_deg": {"H176–H177–O141": 159, "Mo151–O141–H177": 58, "H177–H176–Mo151": 82, "O141–Mo151–H176": 61}, "imaginary_wavenumber_per_cm": 319, "bonded_neighbours_Å": {"O141": "Si90 1.59", "Mo151": "11 C at 2.21 to 2.57", "H176": "H177 0.76", "H177": "H176 0.76"}, "bader_charges_e": {"O141": -1.58, "Mo151": 1.34, "H176": -0.07, "H177": 0.06, "sum over the atoms from the gas": -0.01}, "gap_eV": {"r²SCAN+rVV10": 1.66, "HSE06-D3(BJ)": 2.55}, "dipole_e_Å": 0.22}, {"state": "the path's end", "is": "a minimum", "energy_eV": -0.42, "lengths_Å": {"H177–O141": 0.99, "Mo151–H176": 1.72, "H176–H177": 1.59, "Mo151–O141": 3.65}, "bonded_neighbours_Å": {"O141": "H177 0.99, Si90 1.62", "Mo151": "H176 1.72, 11 C at 2.26 to 2.39", "H176": "Mo151 1.72", "H177": "O141 0.99"}, "bader_charges_e": {"O141": -1.51, "Mo151": 1.22, "H176": -0.35, "H177": 0.61, "sum over the atoms from the gas": 0.27}, "gap_eV": {"r²SCAN+rVV10": 2.47, "HSE06-D3(BJ)": 3.07}, "dipole_e_Å": -0.4}, {"state": "the product without its by-product", "bonded_neighbours_Å": {"O141": "H177 0.96, Si90 1.65", "H177": "O141 0.96"}, "bader_charges_e": {"O141": -1.44, "H177": 0.6}, "gap_eV": {"r²SCAN+rVV10": 4.69, "HSE06-D3(BJ)": 5.07}, "dipole_e_Å": -0.97}], "notes_on_the_results": {"doubts": ["Its by-product was taken away and the rest relaxed. A short scan of any bond that held it met nothing harder than the reaction itself, but no saddle was searched for, so the rate is an upper limit."]}}], "rates": {"about": "Rates are by transition-state theory, from each named method's energies on r²SCAN+rVV10's structures, with a value for each temperature. The spread is the range of the methods' logarithms. rev-vdW-DF2 and optB88-vdW are close kin, so their agreement shows little. Gases are ideal, with their translation, rigid rotation, symmetry number and spin. Calculated vibrations are r²SCAN+rVV10's harmonic ones, of the whole molecule and of the surface's light atoms that it engages. A small imaginary one counts as real, and any under 50 cm⁻¹ is raised to that. Estimated vibrations come from a rule of ours, which turns a gas's rigid motions into soft vibrations and is fitted to calculated ones, so their prefactors are only typical ones. On 919 calculated states, most of them outside that fit, it misses the free energy's thermal part by 12% on average (about 13-fold in a rate at 280 °C), and by far more with bulky ligands, so it's shifted to match a like calculated state where there is one. Where H₂ meets a precursor's fragment, the estimate for a top or an added product is instead the median of the like calculated ones, which misses those by 7% on average. Every site is taken to cover 0.2 nm², to match the calculated one, to ignore its neighbours and to trap each molecule that strikes it while it's empty. Desorption follows from that by detailed balance. “At once” marks a constant over kT/h, about 10¹³ s⁻¹, where this theory fails and no spread is given. A reaction's rate is how fast an unreacted site is converted for good, if that were its only reaction. A product can fall back until its by-product leaves, or until a further step uses it up, which is assumed to take a second. Only the time that a site spends unreacted is counted, so a rate can exceed that step's. The rate includes the wait for a molecule, so it can't exceed the collisions, and methods that all reach that limit may still differ on the barrier. Tunnelling, other conformers and a weakly bound molecule's free gliding are left out, so the spread isn't the whole error. These are single steps on an ideal face, and not rates of growth.", "celsius": [150, 250, 350, 450], "gas_pressure_Pa": 10, "log10_collisions_with_a_site_per_second": [5.3, 5.2, 5.2, 5.1], "the_whole_molecule": {"vibrations": "calculated", "entropy_of_adsorption_J_per_mol_K_at_250_C_and_1_bar": -73, "desorption": {"log10_prefactor_per_second_at_250_C": 12.8, "arrhenius_activation_energy_eV_at_250_C": {"optB88-vdW": 0.02, "HSE06-D3(BJ)": 0.01}, "log10_rate_constant_per_second": {"r²SCAN+rVV10": ["at once", 12.9, 12.9, 12.9], "rev-vdW-DF2": [12.9, 12.9, 12.9, 12.8], "optB88-vdW": [12.6, 12.6, 12.6, 12.6], "HSE06-D3(BJ)": [12.7, 12.7, 12.7, 12.7], "spread": [null, 0.3, 0.3, 0.3]}}, "log10_share_of_sites_taken_if_it_did_not_react": {"r²SCAN+rVV10": [-7.7, -7.7, -7.7, -7.7], "rev-vdW-DF2": [-7.6, -7.7, -7.7, -7.7], "optB88-vdW": [-7.3, -7.4, -7.5, -7.5], "HSE06-D3(BJ)": [-7.5, -7.5, -7.6, -7.6], "spread": [0.4, 0.3, 0.2, 0.2]}}, "reactions": [{"equation": "Mo(C₆H₆)(C₆H₆·H)* + H₂ → Mo(C₆H₆·H)(H₂)* + C₆H₆, with the co-reactant's H–H bond parted", "vibrations": "calculated", "over_its_transition_state_from_the_bound_molecule": {"log10_prefactor_per_second_at_250_C": 12.2, "arrhenius_activation_energy_eV_at_250_C": {"r²SCAN+rVV10": 0.88, "rev-vdW-DF2": 0.99, "optB88-vdW": 0.88, "HSE06-D3(BJ)": 0.81}, "log10_rate_constant_per_second": {"r²SCAN+rVV10": [1.7, 6.0], "rev-vdW-DF2": [0.4, 4.2, 5.3], "optB88-vdW": [1.7, 5.1, 6.0], "HSE06-D3(BJ)": [2.6, 4.4, 5.7, 6.5]}}, "log10_reverse_rate_constant_per_second": {"r²SCAN+rVV10": [3.1, 4.9, 6.1, 7.0], "rev-vdW-DF2": [1.5, 3.5, 6.0], "optB88-vdW": [1.9, 3.9, 5.3], "HSE06-D3(BJ)": [4.6, 5.8, 6.7]}, "desorption_of_its_by_product": {"log10_prefactor_per_second_at_250_C": 14.7, "arrhenius_activation_energy_eV_at_250_C": {"r²SCAN+rVV10": 0.25, "rev-vdW-DF2": 0.2, "optB88-vdW": 0.33, "HSE06-D3(BJ)": 0.31}, "log10_rate_constant_per_second": {"r²SCAN+rVV10": [11.7, 12.3, 12.7, 12.9], "rev-vdW-DF2": [12.3, 12.8, 13.1, "at once"], "optB88-vdW": [10.7, 11.5, 12.0, 12.3], "HSE06-D3(BJ)": [11.0, 11.8, 12.2, 12.5], "spread": [1.6, 1.3, 1.1, null]}}, "log10_chance_that_a_colliding_molecule_reacts_before_it_leaves": {"r²SCAN+rVV10": [-11.3, -9.2, -7.9, -6.8], "rev-vdW-DF2": [-12.5, -10.2, -8.7, -7.6], "optB88-vdW": [-10.9, -8.9, -7.6, -6.6], "HSE06-D3(BJ)": [-10.2, -7.1, -6.2]}, "log10_rate_per_site_per_second_if_it_were_the_only_reaction": {"r²SCAN+rVV10": [-6.0, -1.7], "rev-vdW-DF2": [-7.3, -3.5, -2.4], "optB88-vdW": [-5.6, -2.4, -1.5], "HSE06-D3(BJ)": [-4.9, -3.1, -1.9, -1.0]}}, {"equation": "Mo(C₆H₆)(C₆H₆·H)* + H₂ → MoH(C₆H₆)* + C₆H₆·H₂", "vibrations": "calculated and estimated", "over_its_transition_state_from_the_bound_molecule": {"log10_prefactor_per_second_at_250_C": 9.9, "log10_rate_constant_per_second": {"rev-vdW-DF2": [1.3], "optB88-vdW": [-1.7, 0.5, 2.0, 3.1], "HSE06-D3(BJ)": [-0.8, 1.2, 2.6, 3.6]}}, "log10_rate_per_site_per_second_if_it_were_the_only_reaction": {"optB88-vdW": [-9.0, -6.9, -5.4, -4.4]}}, {"equation": "Mo(C₆H₆)(C₆H₆·H)* + H₂ → MoH(C₆H₆)(C₆H₆·H)* + H*, with that H on an atom that held the fragment, and then MoC₁₂H₁₄ leaves to the gas", "vibrations": "calculated and estimated", "over_its_transition_state_from_the_bound_molecule": {"log10_prefactor_per_second_at_250_C": 11.0, "log10_rate_constant_per_second": {"r²SCAN+rVV10": [-1.0, 1.3, 2.9], "rev-vdW-DF2": [0.1, 2.2, 3.6, 4.6], "optB88-vdW": [-0.3, 1.8, 3.3, 4.4], "HSE06-D3(BJ)": [1.5, 3.0, 4.1]}}, "log10_rate_per_site_per_second_if_it_were_the_only_reaction": {"r²SCAN+rVV10": [-8.7, -6.4, -4.9], "rev-vdW-DF2": [-7.6, -5.5, -4.1, -3.1], "optB88-vdW": [-7.6, -5.6, -4.2, -3.1], "HSE06-D3(BJ)": [-8.2, -6.0, -4.5, -3.5]}}]}, "notes_on_the_results": {"doubts": ["The crystal's own narrow channels run straight through the slab, to its held back. Its lowest empty level lies at its back.", "The fragment is taken as given. By r²SCAN+rVV10 at 250 °C and 10 Pa it forms at 10^-9.2 s⁻¹ for each site, and falls back at 10^2.9 s⁻¹."]}, "run_times": ["r²SCAN+rVV10 relaxation, with the learned potential PET-MAD choosing the steps, 18 runs (150 to 177 atoms): 88 to 1,085 s each on 16 vCPUs (AMD EPYC, Intel Xeon).", "r²SCAN+rVV10 single point, with a search for lower electronic states, 32 runs (150 to 177 atoms): 97 to 699 s each on 16 vCPUs (AMD EPYC, Intel Xeon).", "r²SCAN+rVV10 relaxation of a molecule in the DFT code, with the learned potential PET-MAD choosing the steps, 3 runs (2 to 14 atoms): 13 to 94 s each on 8 vCPUs (AMD EPYC, Intel Xeon).", "r²SCAN+rVV10 single point of a molecule in the DFT code, with a search for lower electronic states, 3 runs (2 to 14 atoms): 18 to 89 s each on 8 vCPUs (AMD EPYC, Intel Xeon).", "search for the step's paths with the learned potential PET-MAD and D3(BJ), 3 runs (177 atoms): 2,759 to 13,427 s each on 16 vCPUs (AMD EPYC, Intel Xeon).", "first guesses at the step's saddles with the learned potential PET-MAD and D3(BJ), 3 runs (177 atoms): 871 to 959 s each on 16 vCPUs (AMD EPYC).", "searches for saddles and their ends with a learned potential, and not DFT, 9 runs (177 atoms): 8 to 534 s each on one shared H100.", "turning groups about their bonds, with no energies, 3 runs: 4 to 5 s each on 4 vCPUs (AMD EPYC).", "checks of the proposed structures with the learned potential PET-MAD and D3(BJ), 3 runs (177 atoms): 838 to 1,298 s each on 8 vCPUs (AMD EPYC).", "r²SCAN+rVV10 search for saddles and their ends in the DFT code, with the learned potential PET-MAD choosing the steps, 3 runs (177 atoms): 1,556 to 2,652 s each on 32 vCPUs (AMD EPYC).", "anneals by molecular dynamics, and relaxations with a learned potential, and not DFT, 3 runs (163 to 177 atoms): 47 to 67 s each on one shared H100.", "rev-vdW-DF2 single point of a molecule in the DFT code, with a search for lower electronic states, 3 runs (2 to 14 atoms): 10 to 75 s each on 8 vCPUs (AMD EPYC, Intel Xeon).", "optB88-vdW single point of a molecule in the DFT code, with a search for lower electronic states, 3 runs (2 to 14 atoms): 10 to 78 s each on 8 vCPUs (AMD EPYC, Intel Xeon).", "HSE06-D3(BJ) single point of a molecule in the DFT code, with a search for lower electronic states, 3 runs (2 to 14 atoms): 9 to 105 s each on 8 vCPUs (AMD EPYC, Intel Xeon).", "rev-vdW-DF2 single point, with a search for lower electronic states, 2 runs (150 to 175 atoms): 34 to 106 s each on 16 vCPUs (AMD EPYC).", "optB88-vdW single point, with a search for lower electronic states, 2 runs (150 to 175 atoms): 41 to 133 s each on 16 vCPUs (AMD EPYC, Intel Xeon).", "HSE06-D3(BJ) single point, with a search for lower electronic states, 2 runs (150 to 175 atoms): 184 to 563 s each on 16 vCPUs (AMD EPYC, Intel Xeon).", "rev-vdW-DF2 single points on 5 structures in the DFT code, with a search for lower electronic states (177 atoms): 776 s on 16 vCPUs (AMD EPYC).", "optB88-vdW single points on 5 structures in the DFT code, with a search for lower electronic states (177 atoms): 995 s on 16 vCPUs (Intel Xeon).", "HSE06-D3(BJ) single points on 5 structures in the DFT code, with a search for lower electronic states (177 atoms): 3,894 s on 16 vCPUs (AMD EPYC).", "r²SCAN+rVV10 search for saddles and their ends in the DFT code, with the learned potential PET-MAD choosing the steps, 2 runs (177 atoms): 2,491 to 14,021 s each on 16 vCPUs (AMD EPYC, Intel Xeon).", "ωB97M-V single point of a molecule in the DFT code, with a search for lower electronic states, 2 runs (2 to 14 atoms): 25 to 160 s each on 8 vCPUs (AMD EPYC, Intel Xeon).", "a run of the DFT code that needed more memory, 2 runs (175 to 177 atoms): 1,081 to 2,317 s each on 16 vCPUs (AMD EPYC, Intel Xeon).", "ωB97M-V single point, with a search for lower electronic states (175 atoms): 2,028 s on 32 vCPUs (Intel Xeon).", "rev-vdW-DF2 single points on 6 structures in the DFT code, with a search for lower electronic states (177 atoms): 506 s on 16 vCPUs (AMD EPYC).", "optB88-vdW single points on 6 structures in the DFT code, with a search for lower electronic states (177 atoms): 407 s on 16 vCPUs (AMD EPYC).", "HSE06-D3(BJ) single points on 6 structures in the DFT code, with a search for lower electronic states (177 atoms): 1,929 s on 16 vCPUs (AMD EPYC).", "ωB97M-V single points on 6 structures in the DFT code, with a search for lower electronic states (177 atoms): 3,994 s on 32 vCPUs (AMD EPYC).", "rev-vdW-DF2 single points on 3 structures in the DFT code, with a search for lower electronic states (177 atoms): 440 s on 16 vCPUs (Intel Xeon).", "optB88-vdW single points on 3 structures in the DFT code, with a search for lower electronic states (177 atoms): 482 s on 16 vCPUs (Intel Xeon).", "HSE06-D3(BJ) single points on 3 structures in the DFT code, with a search for lower electronic states (177 atoms): 1,511 s on 16 vCPUs (Intel Xeon).", "ωB97M-V single points on 3 structures in the DFT code, with a search for lower electronic states (177 atoms): 13,018 s on 16 vCPUs (Intel Xeon).", "r²SCAN+rVV10 force constants by finite differences in the DFT code, 17 runs (27 to 177 atoms): 158 to 3,857 s each on 16 vCPUs (AMD EPYC, Intel Xeon).", "r²SCAN+rVV10 force constants by finite differences in the DFT code, 2 runs (2 to 12 atoms): 25 to 870 s each on 8 vCPUs (AMD EPYC, Intel Xeon).", "r²SCAN+rVV10 relaxation of a molecule in the DFT code, with the learned potential PET-MAD choosing the steps, 2 runs (27 atoms): 516 to 535 s each on 16 vCPUs (Intel Xeon).", "r²SCAN+rVV10 single point of a molecule in the DFT code, with a search for lower electronic states (27 atoms): 88 s on 16 vCPUs (Intel Xeon).", "ωB97M-V single point, with a search for lower electronic states (150 atoms): 492 s on 16 vCPUs (AMD EPYC).", "rev-vdW-DF2 single point of a molecule in the DFT code, with a search for lower electronic states (27 atoms): 17 s on 16 vCPUs (AMD EPYC).", "optB88-vdW single point of a molecule in the DFT code, with a search for lower electronic states (27 atoms): 41 s on 16 vCPUs (Intel Xeon).", "HSE06-D3(BJ) single point of a molecule in the DFT code, with a search for lower electronic states (27 atoms): 74 s on 16 vCPUs (Intel Xeon).", "ωB97M-V single point of a molecule in the DFT code, with a search for lower electronic states (27 atoms): 105 s on 16 vCPUs (AMD EPYC)."]}